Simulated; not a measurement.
{"formula": "Mn2FeAl", "space_group": "P4mm", "property": "magnetic ground state among collinear orders", "method": {"name": "r²SCAN", "program": "dft", "known_error": "On metals of V to Ni other than oxides and halides in our tests, it told rightly whether a magnet has a net moment or is an antiferromagnet in 82 of 96, made strong magnets' net moments 14% too large on average, and gave moments to 13 of 22 that have no magnetic order. Its competing phases and elements may have used any of our builds. Put on one zero, their energies agreed within 0.13 meV per atom in nine of ten, but about one magnetic run in fifty ended in another state."}, "notes": ["The moments are spins alone, and a site's is that within a sphere whose radius is about 0.4 of its atom's shortest bond.", "A label such as Mn1 counts that element's sites, in the structure's order.", "The polarisation is averaged over about 0.1 eV.", "Moments that are too large can reverse the polarisation's sign, as they do in iron.", "r²SCAN puts the magnetic metals Cr, Fe and Co too low in energy beside many of their compounds, so one that has been made can seem unstable, most of all where that element is among its competing phases.", "In our tests r²SCAN made most magnetic metals' net moments too large, a few by over half. A weak moment can be several times too large, and even a large one may not be real.", "r²SCAN's large moments on Mn made several metals' volumes over 5% too large in our tests."], "caution": "Some of these results are doubtful; see the notes after them.", "structure": {"cell": {"a": 2.711, "c": 7.301}, "sites": [["Mn", "1a", 0, 0, 0], ["Mn", "1b", 0.5, 0.5, 0.2546], ["Fe", "1a", 0, 0, 0.5091], ["Al", "1b", 0.5, 0.5, 0.7524]], "relaxed_in": "r²SCAN", "starting_structure": "a calculated one from the Alexandria database"}, "values": {"magnetic_order": "ferrimagnetic", "kind_of_order_is_decided_in_this_method": true, "net_moment_μB_per_formula_unit": 3.12, "magnetisation_T": 0.68, "site_moments_μB": {"Mn1": -3.16, "Mn2": 3.61, "Fe": 2.76}, "spin_polarisation_at_fermi_level_percent": 35, "list_of_orders": [{"order": "the ground state's order (spins opposed in all of the Mn1–Mn2 pairs at 2.67 Å, none of the Fe–Mn2 pairs at 2.67 Å and all of the Fe–Mn1 pairs at 3.58 Å)", "energy_meV_per_magnetic_atom": -139}, {"order": "spins opposed in all of the Mn1–Mn2 pairs at 2.67 Å, all of the Fe–Mn2 pairs at 2.67 Å and none of the Fe–Mn1 pairs at 3.58 Å", "energy_meV_per_magnetic_atom": -57}, {"order": "Fe opposed to Mn (spins opposed in none of the Mn1–Mn2 pairs at 2.67 Å, all of the Fe–Mn2 pairs at 2.67 Å and all of the Fe–Mn1 pairs at 3.58 Å)", "energy_meV_per_magnetic_atom": -23}, {"order": "parallel spins", "energy_meV_per_magnetic_atom": 0}]}, "ground_state": {"method": "r²SCAN", "program": "dft", "energy_above_hull_meV_per_atom": 76}, "notes_on_the_results": {"notes": ["By their coarse meshes of k-points, the list's energies can be several meV off.", "Another structure of this formula, one built by analogy with a form of Co₂FeAl, in space group Fm-3m, lies 18 meV per atom below the crystal.", "Spins are opposed in all of the Mn1–Mn2 pairs at 2.67 Å and in none of the Fe–Fe pairs at 2.71 Å.", "This is the lowest state found from 22 collinear starts. The list's distances and energies, per Mn or Fe atom, are from rougher runs with fewer k-points, on one structure close to the final one. With the two compared states relaxed and with the full k-points, this state lies 132 meV per Mn or Fe atom below parallel spins. The list leaves out further states, from +1.6 up."]}}